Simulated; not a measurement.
{"formula": "LaRu2Sb2", "space_group": "P4/nmm", "property": "optical response and colour of a metal", "method": {"name": "r²SCAN", "program": "dft", "known_error": "In our tests on 21 metals, its reflectance near 633 nm missed the measured one by 4 percentage points in the median, but by 19 to 28 in copper, TiN and AuAl₂, and in an earlier test by 38 in VN."}, "notes": ["The spectrum is that of independent particles, without local fields or spin–orbit coupling. The free electrons' damping isn't calculated, but taken as 0.1 eV. The transitions between bands are smeared by 0.1 eV, and their lifetimes, which would smooth peaks and dips, are left out.", "A reflectance is a flat surface's at normal incidence, and the colour is that of its mirror reflection in daylight. They and ε are means over polarisations. The film is free-standing and has that mean ε, and the sunlight is AM1.5G. The sphere is far smaller than the wavelength, and a value for a range is a mean over photon energy.", "r²SCAN misplaces the f levels of La, so the transitions from or to them are unreliable.", "The lowest plasmon is taken as the first energy at which ε₁ rises through zero with an ε₂ under 2, or under 5 if that zero is sharp. The strongest peak of energy loss can lie far higher. Over 8 eV ε₁ often grazes zero, so the plasmon can be many eV wide, and another zero could have counted. Its energy hasn't been tested against measurement."], "values": {"unscreened_plasma_energy_of_free_electrons_eV": 3.54, "least_unscreened_plasma_energy_over_polarisations_eV": 1.8, "polarisation_of_plasmon_and_onset": "across c", "lowest_plasmon_eV": 15.96, "interband_onset_eV": null, "reflectance_percent": {"450 nm": 38, "550 nm": 48, "633 nm": 51, "650 nm": 52}, "permittivity_at_633_nm": {"ε1": -1.2, "ε2": 17}, "interband_ε2": {"0.5 eV": 52, "0.75 eV": 40, "1 eV": 27, "1.25 eV": 20, "1.5 eV": 20, "2 eV": 16, "3 eV": 9.7, "5 eV": 9.1}, "plasmonic_quality_−ε1/ε2_at_633_nm": 0.07, "colour_CIELAB": {"L*": 75, "a*": 0, "b*": 10, "C*": 10}, "sunlight_absorbed_by_an_opaque_piece_percent": 48, "daylight_through_a_10_nm_film_percent": 32, "width_of_hyperbolic_range_eV": 0.0, "absorption_of_a_small_sphere_in_water_um2_per_um3": {"400 to 700 nm": 19, "700 to 1350 nm": 6.4}, "mean_interband_ε2_from_800_to_2500_nm": 30}, "structure": {"origin_choice": 2, "cell": {"a": 4.569, "c": 10.368}, "sites": [["La", "2c", 0.25, 0.25, 0.2491], ["Ru", "2a", 0.75, 0.25, 0], ["Ru", "2c", 0.25, 0.25, 0.624], ["Sb", "2b", 0.75, 0.25, 0.5], ["Sb", "2c", 0.25, 0.25, 0.8732]], "relaxed_in": "r²SCAN", "starting_structure": "a calculated one from the Open Quantum Materials Database"}, "ground_state": {"method": "r²SCAN", "program": "dft", "energy_above_hull_meV_per_atom": 93, "magnetic_order": "none"}, "notes_on_the_results": {"notes": ["The free electrons' plasma energy is 3.54 eV (4.1 across c and 1.8 along c). The plasmon is given for light polarised across c, where the crystal conducts best. That polarisation's ε₁ first rises through zero at 1.12 eV, but with an ε₂ of 18 that is too damped to count as a plasmon. The lowest zero that is sharp, or has little loss, is the plasmon at 15.96 eV.", "Up to 8 eV, the mean ε₂ of the transitions between bands has a local peak of 12 at 3.8 eV. For light polarised across c, the ε₂ of the transitions between bands is already over 1 at 0.3 eV, the lowest energy that is looked at, so no onset is given. A clear window, in which it stays under 1 just above the plasmon, is looked for only where the plasmon lies under 5 eV.", "At 633 nm, depending on the polarisation, it reflects 48% across c and 58% along c, a contrast of 10 points.", "Between 0.5 and 5 eV, a small sphere of it in water absorbs with its most prominent peak at 3.16 eV, where its cross-section for each volume is 27 μm² per μm³ and ε is 1.8 + 9.2i for the polarisation that absorbs most. By 5 eV that cross-section has risen further, to 41. The sphere's plasmon needs ε₁ near −3.5 and a small ε₂.", "From 0.3 eV, the lowest energy that is looked at, to 0.82 eV, ε₁ is negative for one polarisation and positive for another, and that is the widest of several such stretches. But to count as hyperbolic it has to be larger in size than ε₂ in both, and no such range is 0.05 eV wide. Within that stretch it comes nearest at 0.35 eV, where ε is −94 + 78i across c and 53 + 69i along c."]}, "run_times": {"this_property": ["r²SCAN single point with independent-particle optics (10 atoms, 294 k-points, 147-point k-mesh for the optics, 182 bands, k·p interpolation between the k-points): 1.9 min on 4 vCPUs (AMD EPYC)."]}}